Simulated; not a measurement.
{"series": "Ru(CH2CHCHCH2)(PhEt)* → Ru(CH2CHCHCH)(PhEt)* + H* (PhEt is ethylbenzene, C8H10) on Ru(10-15)", "what_changes": "the layer that covers the face", "about": "These values are gathered from the members' own records, and the series may have further members that aren't given here. A pair of members is compared in the methods that have both. The methods disagree on it if two put it in opposite orders, each by more than any stated margin, and it's otherwise too close to tell if one is within that margin. Signs are counted likewise. A percentage is null where the mean size is within the margin. Agreement between methods doesn't show that they're right.", "quantities": [{"quantity": "the top above the free molecule, in eV", "methods_and_checks": ["Plane-wave PAW DFT. rev-vdW-DF2 made the structures and vibrations, from starts that learned potentials proposed, and r²SCAN+rVV10, optB88-vdW and RPBE are single points on those structures. optB88-vdW is close kin to rev-vdW-DF2, so their agreement shows little. RPBE has no dispersion, so it binds large fragments too weakly, to the slab and to each other. A star marks what is adsorbed. Energies are electronic, with no zero-point energy unless they say so. PET-MAD ran with D3 dispersion. A covered cell keeps its whole layer, and no barrier to getting through that is counted. Against 15 barriers of small molecules on Ru, Rh, Ir and NiAl, derived from measurements (three are those of functionals that match molecular beams, one of them RPBE), the mean absolute error was 0.41 eV (46% of the mean size) in rev-vdW-DF2, 0.50 (55%) in r²SCAN+rVV10, 0.35 (39%) in optB88-vdW and 0.16 (18%) in RPBE. On average rev-vdW-DF2 put the 7 from the gas 0.56 eV (77%) too low, the 5 splittings on the surface 0.29 eV (31%) too low and the 3 recombinations 0.28 eV (22%) too high. In rev-vdW-DF2, 29 differences between them of over 0.2 eV (0.87 on average) were 58% off, and 86% had the right sign. So rev-vdW-DF2 missed our pass mark (0.2 eV and 25%, with differences under 50% off and 85% right in sign). RPBE met it. Trends between faces are barely tested. No measured case had a halogen, a precursor or a large ligand, or was on Mo or a silicide. That check is of clean faces. Among spectators only two values were checked, water's binding among O on Ru and CO's barrier to burning among O on Rh (with 0.44 of a layer, against the measured 0.5), and the mean absolute error was 0.18 eV (20% of the mean size) in rev-vdW-DF2, 0.33 (37%) in r²SCAN+rVV10, 0.18 (21%) in optB88-vdW and 0.27 (30%) in RPBE. These are too few for a pass."], "members": [{"member": "none", "rev-vdW-DF2": -4.92, "r²SCAN+rVV10": -5.48, "optB88-vdW": -4.71, "RPBE": -2.02}, {"member": "PhEt*, 2 in the cell, or 1.2 a nm² (PhEt is ethylbenzene, C8H10)", "note": "Its own record lists doubts.", "rev-vdW-DF2": -4.56, "r²SCAN+rVV10": -5.06, "optB88-vdW": -4.34, "RPBE": -1.24}, {"member": "CO*, 10 in the cell, or 5.9 a nm²", "note": "Its own record lists doubts.", "rev-vdW-DF2": -3.39, "r²SCAN+rVV10": -3.95, "optB88-vdW": -3.26, "RPBE": 0.73}, {"member": "NH*, 10 in the cell, or 5.9 a nm²", "note": "Its own record lists doubts. ", "rev-vdW-DF2": -2.14, "r²SCAN+rVV10": -2.48, "optB88-vdW": -2.11, "RPBE": 1.03}, {"member": "O*, 10 in the cell, or 5.9 a nm²", "note": "Its own record lists doubts. ", "rev-vdW-DF2": -2.41, "r²SCAN+rVV10": -2.88, "optB88-vdW": -2.27, "RPBE": 0.84}, {"member": "H*, 20 in the cell, or 11.8 a nm²", "note": "Its own record lists doubts.", "rev-vdW-DF2": -2.4, "r²SCAN+rVV10": -2.86, "optB88-vdW": -2.11, "RPBE": 0.73}], "agreement": {"margin": 0.05, "all methods but RPBE": {"on_each_member's_sign": {"agree": 6, "disagree": 0}, "on_each_pair's_order": {"agree": 13, "disagree": 0, "too_close_to_tell": 2}}, "all methods": {"on_each_member's_sign": {"agree": 2, "disagree": 4}, "on_each_pair's_order": {"agree": 12, "disagree": 1, "too_close_to_tell": 2}}, "r²SCAN+rVV10 against rev-vdW-DF2": {"on_each_member's_sign": {"agree": 6, "disagree": 0}, "on_each_pair's_order": {"agree": 14, "disagree": 0, "too_close_to_tell": 1}, "mean_difference": -0.482, "mean_absolute_difference_as_percent_of_the_mean_size": 14.6, "mean_absolute_difference_in_changes_between_members_as_percent_of_their_mean_size": 6.7}, "optB88-vdW against rev-vdW-DF2": {"on_each_member's_sign": {"agree": 6, "disagree": 0}, "on_each_pair's_order": {"agree": 13, "disagree": 0, "too_close_to_tell": 2}, "mean_difference": 0.17, "mean_absolute_difference_as_percent_of_the_mean_size": 5.1, "mean_absolute_difference_in_changes_between_members_as_percent_of_their_mean_size": 7.7}, "RPBE against rev-vdW-DF2": {"on_each_member's_sign": {"agree": 2, "disagree": 4}, "on_each_pair's_order": {"agree": 13, "disagree": 0, "too_close_to_tell": 2}, "mean_difference": 3.31, "mean_absolute_difference_as_percent_of_the_mean_size": 100.4, "mean_absolute_difference_in_changes_between_members_as_percent_of_their_mean_size": 31.6}}}]}